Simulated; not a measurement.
{"formula": "Ce5NiPb3", "space_group": "P6_3/mcm", "property": "electric field gradients and quadrupole couplings", "method": {"name": "r²SCAN", "program": "dft", "known_error": "In our tests on 74 crystals, none a known magnet or with a U, 83 quadrupole couplings lay typically 10% from the measured ones, but small ones can be far off, and in four salts with nearly degenerate d orbitals Fe's Mössbauer splittings were mostly 1.6 to 3 times too large."}, "notes": ["Spin–orbit coupling is left out, which can move the gradients at and beside Ce and Pb. In our tests it moved some heavy elements' by next to nothing, and Bi's in Bi₂Se₃ by over half.", "The gradients are those of the magnetic state, whose order, uneven filling of the orbitals or slight distortion can give a site a gradient or an asymmetry that the structure's symmetry forbids.", "The remaining notes are on the crystal's structure and ground state.", "r²SCAN leaves the 4f electron of trivalent Ce at the Fermi level, which can make an insulator a metal. A partly filled 4f shell has several states in r²SCAN, and a calculation can end in one that is up to 0.1 eV per atom above the lowest.", "r²SCAN can give a metal moments that are too large, or that the real one lacks, and can choose the wrong order."], "caution": "Some of these results are doubtful; see the notes after them.", "structure": {"cell": {"a": 9.554, "c": 6.924}, "sites": [["Ce", "4d", "1/3", "2/3", 0], ["Ce", "6g", 0.2388, 0, 0.25], ["Ni", "2b", 0, 0, 0], ["Pb", "6g", 0.6027, 0, 0.25]], "relaxed_in": "r²SCAN", "starting_structure": "a calculated one from the Materials Project"}, "values": {"sites": null}, "ground_state": {"method": "r²SCAN", "program": "dft", "energy_above_hull_meV_per_atom": 72, "magnetic_order": "ferromagnetic", "kind_of_order_is_decided_in_this_method": false}, "notes_on_the_results": {"notes": ["The gradients are for atoms at rest. Vzz is the tensor's principal value of largest size, in 10²¹ V/m², and η its asymmetry. C_Q is the size of eQVzz/h, for ⁶¹Ni, which has spin 3/2 and Q = +162 mb (Stone, IAEA, INDC(NDS)-0833, 2021). A site's number counts its element's sites in the structure's order. None is given as a value, since a gradient at Ni didn't settle.", "The gradient at Ni didn't settle, since its Vzz of about −0.44 changes by 0.76 on a coarser mesh of k-points.", "Vzz at other sites: Ce1 +2.04 to +5.18, Ce2 −4.52 to +3.22 (with η = 1.00, so of unsure sign), Pb +26.4. Vzz at Ce is unsure, since the f shell may be partly filled, and this calculation can't be relied on for which of its orbitals are filled.", "At another element's site that isn't called unsure, a coarser mesh of k-points may change the gradient by up to a quarter, or by 0.04 × 10²¹ V/m² where it is small.", "The remaining notes are on the crystal's structure and ground state.", "The search of magnetic orders also led to another form, with space group P-62m and 30.44 Å³ per atom, which is 10 meV per atom lower, and which the energy above the hull doesn't count.", "In its magnetic order, a distortion shifts atoms by up to 0.02 Å, which is averaged out in the structure that is given."]}, "run_times": {"this_property": ["r²SCAN single point with electric field gradients, with its SCF unconverged, 2 runs (18 atoms, 360 k-points, spin-polarised): 29 to 46 min each on 16 vCPUs (AMD EPYC).", "r²SCAN single point with electric field gradients (18 atoms, 360 k-points, spin-polarised): 53 min on 32 vCPUs (Intel Xeon).", "r²SCAN single point with electric field gradients (18 atoms, 189 k-points, spin-polarised): 31 min on 16 vCPUs (AMD EPYC).", "Together these used 56 vCPU-hours."]}}